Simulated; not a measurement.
{"formula": "Os2OCl8", "space_group": "C2/m", "property": "relaxed structure and formation energy", "method": {"name": "r²SCAN+rVV10", "program": "dft", "known_error": "On crystals of molecules or chains in our tests, it missed measured formation enthalpies by 0.07 eV per atom and volumes by 3% on average. Its competing phases and elements may have used any of our builds. Put on one zero, their energies agreed within 0.13 meV per atom in nine of ten, but about one magnetic run in fifty ended in another state."}, "notes": ["A learned potential took the relaxation's first steps, and DFT finished it. No distortion of lower symmetry was looked for, except any that an order of spins or orbitals brings, so the crystal may be unstable against one.", "The values with spin–orbit coupling rest on a further run, with no atom moved and the spins started along c. All the others leave it out.", "The hull is built from a list of measured and predicted phases of these elements, in the same method. Most of those were relaxed by a learned potential and then loosely by DFT, which in a few left the potential's cell as it was.", "In our tests the cohesive energies of 22 transition metals missed by 0.4 eV per atom on average, and a compound carries its elements' errors in proportion.", "A label such as Cl1 counts that element's sites, in the structure's order.", "The formation energy is relative to hcp Os, O₂ molecules and Cl₂ molecules.", "Its gap is called direct or indirect in the zone of the magnetic cell, which is twice as large as the crystal's primitive cell and folds its bands.", "Without a U, the gap in r²SCAN+rVV10 of a compound with moments on an open d shell can be several times too narrow.", "The magnetic orders were compared without spin–orbit coupling, which is strong on Os, and can change which is lowest.", "r²SCAN+rVV10 can choose the wrong magnetic order, or give one to a crystal that really has none."], "structure": {"cell": {"a": 10.631, "b": 7.848, "c": 6.565, "beta": 96.78}, "sites": [["Os", "4i", 0.0748, 0, 0.2636], ["O", "2a", 0, 0, 0], ["Cl", "4i", 0.1382, 0, 0.6261], ["Cl", "4i", 0.2775, 0, 0.2006], ["Cl", "8j", 0.0721, 0.2906, 0.2797]], "relaxed_in": "r²SCAN+rVV10", "before_relaxation": {"source": "a calculated one from the Alexandria database", "space_group": "C2/m", "cell": {"a": 11.349, "b": 8.352, "c": 6.722, "beta": 91.66}, "sites": [["Os", "4i", 0.0665, 0, 0.2487], ["O", "2a", 0, 0, 0], ["Cl", "4i", 0.1286, 0, 0.5979], ["Cl", "4i", 0.258, 0, 0.1645], ["Cl", "8j", 0.0659, 0.2749, 0.2739]]}}, "values": {"formation_energy_eV_per_atom": -0.714, "energy_above_hull_meV_per_atom": 25, "cohesive_energy_eV_per_atom": 3.49, "band_gap_eV": 0.72, "gap_is_direct": false, "least_direct_gap_eV": 0.84, "density_g_per_cm3": 4.15, "volume_Å3_per_atom": 24.72, "magnetic_order": "antiferromagnetic", "kind_of_order_is_decided_in_this_method": true, "net_moment_μB_per_formula_unit": 0.0, "formation_energy_with_spin_orbit_eV_per_atom": -0.717, "band_gap_with_spin_orbit_eV": 0.67, "dimensions_of_bonding": 1, "is_polar": false, "nearest_neighbours_Å": {"Os–O": 1.82, "Os–Cl": 2.24}, "neighbours": {"Os": "1 O at 1.82 Å and 5 Cl at 2.24 to 2.46 Å [OsOCl₅ octahedron, angles 82 to 98°]", "O": "2 Os at 1.82 Å (180° apart)", "Cl1": "2 Os at 2.40 and 2.46 Å (98° apart)", "Cl2": "1 Os at 2.24 Å", "Cl3": "1 Os at 2.28 Å"}, "shortest_distances_of_other_pairs_Å": {"Os–Os": 3.63}, "lowest_mixture_of_other_formulas": [{"formula": "OsCl5", "space_group": "P-1", "share_of_atoms": 0.545, "formation_energy_eV_per_atom": -0.674, "structure_is_from": "OQMD"}, {"formula": "OsOCl3", "space_group": "P4_2/mnm", "share_of_atoms": 0.455, "formation_energy_eV_per_atom": -0.817, "structure_is_by_analogy": true}], "energy_above_that_mixture_meV_per_atom": 25}, "notes_on_the_results": {"notes": ["Through its 1 O and 5 Cl, Os shares an edge with 1 Os, and a corner with 1 Os (Os–O–Os 180°).", "The strongest bonds, judged by their lengths, form chains, and the shortest contact between those is Cl–Cl at 3.29 Å.", "Another structure of this formula, one from Alexandria in space group P-1, lies 12 meV per atom below the crystal. That structure has a formation energy of −0.725 eV per atom and 23.1 Å³ per atom, and is listed with 11 atoms in its primitive cell. On its own mesh of k-points, that structure's gap is 0.7 eV in r²SCAN+rVV10 (a full calculation may find another magnetic order, and a gap that differs by about 1 eV)."]}, "run_times": {"relaxation_and_ground_state": ["The learned potential PET-MAD, first guess at the structure, which DFT may not use (11 atoms): 17 s on 4 vCPUs (AMD EPYC).", "r²SCAN+rVV10 single point, 4 runs (11 atoms): from 5 s (72 k-points, light settings) to 24 s (36 k-points, spin-polarised) on 4 vCPUs, summing to 49 s.", "r²SCAN+rVV10 single point, 33 runs (spin-polarised): from 4 s (11 atoms, 80 k-points, light settings) to 22 s (22 atoms, 54 k-points, light settings) on 16 vCPUs, summing to 5.2 min.", "r²SCAN+rVV10 relaxation, 12 runs (spin-polarised): from 9 s (11 atoms, 144 k-points, 2 steps) to 35 s (22 atoms, 36 k-points, 9 steps) on 16 vCPUs, summing to 4.3 min.", "r²SCAN+rVV10 single point with band energies, 3 runs (22 atoms, spin-polarised): from 9 s (30 k-points, bands at 12 k-points) to 27 s (75 k-points, bands at 88 k-points) on 16 vCPUs (AMD EPYC), summing to 56 s.", "r²SCAN+rVV10+SOC single point with band energies (22 atoms, 30 k-points, bands at 12 k-points): 39 s on 16 vCPUs (AMD EPYC).", "Together these used 3.0 vCPU-hours."]}}